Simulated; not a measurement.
{"formula": "Ti4Ir5Al", "space_group": "P4/mmm", "property": "relaxed structure and formation energy", "method": {"name": "r²SCAN", "program": "dft", "known_error": "On alloys and other crystals with few anions or none in our tests, it missed measured formation enthalpies by 0.05 eV per atom and volumes by 1.5% on average. Its competing phases and elements may have used any of our builds. Put on one zero, their energies agreed within 0.13 meV per atom in nine of ten, but about one magnetic run in fifty ended in another state."}, "notes": ["A learned potential took the relaxation's first steps, and DFT finished it. No distortion of lower symmetry was looked for, except any that an order of spins or orbitals brings, so the crystal may be unstable against one.", "The values with spin–orbit coupling rest on a further run, with no atom moved. All the others leave it out.", "The hull is built from a list of measured and predicted phases of these elements, in the same method. Most of those were relaxed by a learned potential and then loosely by DFT, which in a few left the potential's cell as it was.", "In our tests the cohesive energies of 22 transition metals missed by 0.4 eV per atom on average, and a compound carries its elements' errors in proportion.", "The states at the Fermi level are averaged over about 0.1 eV.", "A label such as Ti1 counts that element's sites, in the structure's order.", "The formation energy is relative to ω-Ti (lower in r²SCAN than its usual form), fcc Ir and fcc Al.", "Our list of phases has no other structure of this formula, so none was compared."], "structure": {"cell": {"a": 3.167, "c": 14.658}, "sites": [["Ti", "2g", 0, 0, 0.0999], ["Ti", "2g", 0, 0, 0.3028], ["Ir", "1c", 0.5, 0.5, 0], ["Ir", "2h", 0.5, 0.5, 0.2007], ["Ir", "2h", 0.5, 0.5, 0.4019], ["Al", "1b", 0, 0, 0.5]], "relaxed_in": "r²SCAN", "before_relaxation": {"source": "a calculated one from the Alexandria database", "space_group": "P4/mmm", "cell": {"a": 3.186, "c": 14.716}, "sites": [["Ti", "2g", 0, 0, 0.1001], ["Ti", "2g", 0, 0, 0.3028], ["Ir", "1c", 0.5, 0.5, 0], ["Ir", "2h", 0.5, 0.5, 0.2006], ["Ir", "2h", 0.5, 0.5, 0.4018], ["Al", "1b", 0, 0, 0.5]]}}, "values": {"formation_energy_eV_per_atom": -0.896, "energy_above_hull_meV_per_atom": 110, "cohesive_energy_eV_per_atom": 6.69, "band_gap_eV": 0.0, "states_at_fermi_level_per_eV_per_atom": 1.05, "unenhanced_sommerfeld_coefficient_mJ_per_K2_per_mol_of_atoms": 2.48, "density_g_per_cm3": 13.33, "volume_Å3_per_atom": 14.7, "magnetic_order": "none", "formation_energy_with_spin_orbit_eV_per_atom": -0.886, "band_gap_with_spin_orbit_eV": 0.0, "states_at_fermi_level_with_spin_orbit_per_eV_per_atom": 1.05, "dimensions_of_bonding": 3, "is_polar": false, "nearest_neighbours_Å": {"Ir–Al": 2.66, "Ti–Ir": 2.67}, "neighbours": {"Ti1": "8 Ir at 2.68 Å and 6 Ti (1 at 2.93, 1 at 2.97 and 4 at 3.17 Å)", "Ti2": "8 Ir (4 at 2.67 and 4 at 2.69 Å), 1 Al at 2.89 Å and 5 Ti (1 at 2.97 and 4 at 3.17 Å)", "Ir1": "8 Ti at 2.68 Å and 2 Ir at 2.94 Å", "Ir2": "8 Ti (4 at 2.68 and 4 at 2.69 Å) and 6 Ir (1 at 2.94, 1 at 2.95 and 4 at 3.17 Å)", "Ir3": "4 Al at 2.66 Å, 4 Ti at 2.67 Å and 2 Ir at 2.88 and 2.95 Å", "Al": "8 Ir at 2.66 Å and 2 Ti at 2.89 Å"}, "shortest_distances_of_other_pairs_Å": {"Al–Al": 3.17}, "lowest_mixture_of_other_formulas": [{"formula": "Ti5Ir6Al", "space_group": "Immm", "share_of_atoms": 0.9, "formation_energy_eV_per_atom": -0.998, "structure_is_from": "Alexandria"}, {"formula": "Ir2TiAl", "space_group": "I4/mmm", "share_of_atoms": 0.1, "formation_energy_eV_per_atom": -1.078, "structure_is_from": "OQMD"}], "energy_above_that_mixture_meV_per_atom": 110}, "notes_on_the_results": {"notes": ["No lower state came from starting with parallel or opposed spins."]}, "run_times": {"relaxation_and_ground_state": ["The learned potential PET-MAD, first guess at the structure, which DFT may not use (10 atoms): 14 s on 4 vCPUs (Intel Xeon).", "r²SCAN single point, 17 runs (10 atoms): from 8 s (256 k-points, light settings) to 34 s (256 k-points, spin-polarised, light settings) on 4 vCPUs, summing to 6.5 min.", "r²SCAN single point, 3 runs (20 atoms, 128 k-points, spin-polarised, light settings): 12 to 31 s each on 16 vCPUs, summing to 55 s.", "r²SCAN relaxation (10 atoms, 288 k-points, 5 steps): 9 s on 16 vCPUs (Intel Xeon).", "r²SCAN single point with band energies (10 atoms, 324 k-points, bands at 162 k-points): 9 s on 16 vCPUs (AMD EPYC).", "r²SCAN single point with density of states (10 atoms, 162 k-points, 1,296-point k-mesh for the density of states): 16 s on 4 vCPUs (AMD EPYC).", "r²SCAN+SOC single point with density of states (10 atoms, 162 k-points, 1,296-point k-mesh for the density of states): 21 s on 16 vCPUs (AMD EPYC).", "Together these used 53 vCPU-minutes."]}}